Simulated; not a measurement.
{"formula": "TiHg", "space_group": "P4/mmm", "property": "phonon-limited electrical resistivity", "method": {"name": "An attempt at harmonic phonons and their coupling to the electrons by linear response in r²SCAN, without spin–orbit coupling, and then at the Boltzmann equation, whose result our own script scales to the converged plasma energy", "program": "dft", "known_error": "In our tests it gave 0.35 to 1.6 times the measured resistivities of 37 compounds, and typically 0.85 times."}, "notes": ["Spin fluctuations are left out, and if they are strong here they would add to the resistivity. Spin–orbit coupling is left out, which may matter with Hg.", "The remaining notes are on the crystal's structure and ground state.", "r²SCAN can give a metal moments that are too large, or that the real one lacks, and can choose the wrong order."], "caution": "Some of these results are doubtful; see the notes after them.", "structure": {"cell": {"a": 3.013, "c": 4.099}, "sites": [["Ti", "1a", 0, 0, 0], ["Hg", "1d", 0.5, 0.5, 0.5]], "relaxed_in": "r²SCAN", "starting_structure": "a measured one from the Crystallography Open Database"}, "values": {"resistivity_300K_microohm_cm": null}, "ground_state": {"method": "r²SCAN", "program": "dft", "energy_above_hull_meV_per_atom": 0, "magnetic_order": "antiferromagnetic"}, "notes_on_the_results": {"notes": ["No value is given. The ground state has moments, which a run in PBEsol didn't keep, and this calculation is of the crystal without them.", "The run's numbers follow all the same. They may be far off.", "The DFT code relaxed the crystal again in r²SCAN, where its volume is 1.6% smaller. Linear response gave its harmonic phonons and their coupling to the electrons, on a mesh that stands for a supercell 12 Å wide. The electrons' smearing of 0.4 eV, with which the phonons were calculated, can hide a weak charge-density wave. For the sums over the Fermi surface, the phonons and their coupling were interpolated onto a much denser mesh.", "By the Boltzmann equation, phonons give a perfect crystal 20.4 μΩ cm at 300 K, as the inverse of its mean conductivity. It is 17.0 in the plane of a and b, and 34.1 along c.", "Carriers, in r²SCAN: a plasma energy of 4.94 eV, 1.10 states per eV per atom at the Fermi level, and a root mean square speed of 0.39 × 10⁶ m/s. The plasma energy is a root mean square over directions. It is 5.45 in the plane of a and b, and 3.71 along c.", "Scattering: λ = 0.38, and λ_tr = 0.43 with each collision counted by how much it turns the current. Half of λ_tr comes from phonons under 19.0 meV. The lifetime, by Drude's formula, is 9.85 fs.", "In μΩ cm, the resistivity is 1207 λ_tr over the square of the plasma energy in eV, times 0.96 for how fully 300 K excites the phonons, and times 0.99 for the rest: the current favours the states that scatter least, and the bands change within kT of the Fermi level. With only the temperature and the phonons' excitation changed, as in Ziman's formula, it rises by 0.361% per K at 300 K, and falls to 3.20 μΩ cm at 77 K, where that formula errs high. Half of the resistivity at 77 K comes from phonons under 12.5 meV.", "The mean free path, weighted by the current, is 4.69 nm. A square wire 8 nm wide along a, the best of three directions at right angles, would have 22.3 μΩ cm, if its walls scatter every electron diffusely. Wires in other directions may differ: in our two tests on cubic metals, they gave up to 7% more in NiAl, and about twice as much in ReO₃.", "By Drude's formula, the resistivity is scaled from the plasma energy on the Fermi surface's mesh to the converged one. The mean free path isn't scaled, and its change with the mesh isn't given. With an eighth of the points on the mesh for the Fermi surface, the resistivity comes out 1% lower, and the wire's differs by 1%. The full mesh's density of states is within 3% of the converged one. The phonons' own mesh wasn't refined."]}, "run_times": {"this_property": ["r²SCAN single point (2 atoms, 256 k-points): 4 s on 4 vCPUs (Intel Xeon).", "r²SCAN relaxation, 2 runs (2 atoms): 13 s (2,304 k-points, 6 steps) and 18 s (5,632 k-points, 5 steps) on 4 vCPUs (Intel Xeon).", "r²SCAN DFPT electron–phonon coupling with its ground state, Boltzmann resistivity and Eliashberg equations (2 atoms, 864 k-points, 32-point q-mesh, 23,328-point fine k- and q-mesh): 6.3 min on 16 vCPUs (Intel Xeon).", "Together these used 1.7 vCPU-hours."]}}